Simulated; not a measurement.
{"formula": "YCuTe2", "space_group": "P3m1", "property": "refractive index and optical absorption", "method": {"name": "r²SCAN+rVV10 by independent particles, moved to HSE06's gap, without excitons, local fields, phonons or spin–orbit coupling", "program": "dft", "known_error": "In our tests on 54 crystals with direct gaps over 1.2 eV, it missed the refractive index measured below the gap by 3% on average, while Abbe numbers were about a quarter too high, and absorption near the edge was often only half the measured."}, "notes": ["The onsets share the error of HSE06's gap. In our tests on 80 compounds of Cu or Ag, HSE06 missed the measured gap by 0.35 eV on average, and was usually too narrow.", "The remaining notes are on the crystal's structure and ground state.", "r²SCAN+rVV10 puts Cu's and Ag's filled d levels too high, so such a compound's gap is typically 0.6 to 1.1 eV too narrow, and can close.", "With spin–orbit coupling a gap in r²SCAN+rVV10 is usually too narrow, so it needn't be nearer the real one than the gap without."], "caution": "Some of these results are doubtful; see the notes after them.", "structure": {"cell": {"a": 4.323, "c": 6.856}, "sites": [["Y", "1a", 0, 0, 0], ["Cu", "1b", "1/3", "2/3", 0.3732], ["Te", "1b", "1/3", "2/3", 0.7523], ["Te", "1c", "2/3", "1/3", 0.2771]], "relaxed_in": "r²SCAN+rVV10", "starting_structure": "a calculated one from the Open Quantum Materials Database"}, "values": {"refractive_index_at_long_wavelengths": 3.16, "electronic_permittivity": 9.99, "refractive_index_at_589_nm": 4.51, "refractive_index_at_589_nm_by_polarisation": {"across c": 4.32, "along c": 4.86}, "birefringence_at_long_wavelengths": 0.008, "birefringence_at_589_nm": 0.541, "abbe_number": null, "onset_of_direct_absorption_at_1_per_μm_eV": 2.1, "onset_above_band_gap_eV": 0.97, "onset_of_direct_absorption_at_10_per_μm_eV": 2.16, "direct_absorption_at_589_nm_per_μm": 2.3, "efficiency_of_an_ideal_solar_cell_0.5_μm_thick_by_direct_absorption_percent": 9.2}, "ground_state": {"method": "r²SCAN+rVV10", "program": "dft", "energy_above_hull_meV_per_atom": 29, "magnetic_order": "none"}, "notes_on_the_results": {"notes": ["Every transition is moved up by 0.48 eV, which makes the least direct gap 2.10 eV, as in HSE06. The band gap in HSE06 is 1.13 eV, and without phonons nothing is absorbed between the two.", "The transition across r²SCAN+rVV10's least direct gap, at L, is allowed: its Kane energy 2|p|²/m is 2.04 eV, as a mean over polarisations (0.70 across c and 4.7 along c).", "The polarisations' onsets lie close together: their spread, from where one reaches 1 per μm to where all do, is 0.01 eV.", "Up to 9 eV, the mean ε₂, smoothed, has peaks of 14 at 2.6 eV and 11 at 3.9 eV.", "Light of 589 nm lies above the direct gap, so the index there is the real part of a complex one, which we haven't tested and which can change fast with the wavelength. The mean index rises by 0.2217 from 656 to 486 nm, for an Abbe number of 15.9, which doesn't count, since the crystal absorbs at or near those wavelengths.", "Sunlight (AM1.5G) offers 43.6 mA/cm² above the band gap of 1.13 eV, of which a film 500 nm thick on a mirror, with no reflection at its front, absorbs 12.4 by direct transitions. With only the radiative loss of a perfect absorber with that gap, a film's efficiency would be 9.2%. With so indirect a gap a real film also absorbs with a phonon's help, as silicon does, and could be far more efficient.", "Spin–orbit coupling, which is left out, narrows the least direct gap by 0.26 eV, and may move the onsets by as much. The absorption at 589 nm could then be much stronger.", "The remaining notes are on the crystal's structure and ground state.", "Another structure of this formula, one from the Materials Project in space group P2/m, lies 7 meV per atom below the crystal."]}, "run_times": {"this_property": ["HSE06 single point with band energies (4 atoms, 196 k-points, bands at 4 k-points): 20 s on 16 vCPUs (AMD EPYC).", "HSE06 single point (4 atoms, 196 k-points): 31 s on 16 vCPUs (AMD EPYC).", "r²SCAN+rVV10 single point with independent-particle optics, 2 runs (4 atoms, 320 k-points): 17 s (1 k-point for the optics, 14 empty bands) and 5.1 min (26 empty bands) on 4 vCPUs (AMD EPYC).", "Together these used 35 vCPU-minutes."]}}